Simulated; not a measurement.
{"formula": "Ti6AuZn5", "space_group": "Cmmm", "property": "Bader charges", "method": {"name": "r²SCAN, with Bader's analysis of the density", "program": "our DFT code", "known_error": "In our tests on over 100 crystals, our DFT code's and VASP's mean charges of an element differed by 0.01 e in the median, and by about 0.3 e at most, in perchlorates, where our DFT code's match a calculation with all the electrons."}, "notes": ["Sites are numbered by element in the order of the structure's list, and are given only where an element's atoms differ by 0.05 e or more.", "A Bader charge is not an oxidation state: in a salt it's usually smaller, and in an alloy it also counts how the atoms share the space.", "Our own script averages the atoms' charges, and gives any maximum of the density on a bond between two like atoms of a non-metal or metalloid to those atoms.", "Electrons between the atoms, as in an electride, count as an atom's unless the density has a maximum there.", "The values leave out spin–orbit coupling.", "The remaining notes are on the crystal's structure and ground state.", "r²SCAN can give a metal moments that are too large, or that the real one lacks, and can choose the wrong order."], "caution": "The crystal's structure or ground state is in some doubt; see the notes after the results.", "values": {"mean_charges_e": {"Ti": 1.06, "Au": -1.83, "Zn": -0.9}, "charges_of_unlike_sites_e": {"Ti1": 1.1, "Ti2": 1.04, "Zn1": -1.02, "Zn2": -0.73, "Zn3": -1.02}, "mean_basin_volumes_Å3": {"Ti": 12.0, "Au": 24.6, "Zn": 18.1}}, "structure": {"cell": {"a": 3.979, "b": 11.967, "c": 7.869}, "sites": [["Ti", "4k", 0, 0, 0.2541], ["Ti", "8n", 0, 0.3324, 0.2534], ["Au", "2b", 0.5, 0, 0], ["Zn", "2c", 0.5, 0, 0.5], ["Zn", "4i", 0, 0.1662, 0], ["Zn", "4j", 0, 0.1666, 0.5]], "relaxed_in": "r²SCAN", "starting_structure": "a calculated one from the Alexandria database"}, "ground_state": {"method": "r²SCAN", "program": "our DFT code", "energy_above_hull_meV_per_atom": 18, "magnetic_order": "antiferromagnetic"}, "notes_on_the_results": {"notes": ["The remaining notes are on the crystal's structure and ground state.", "The crystal's relaxation moved far from the starting structure."]}, "run_times": {"this_property": ["Our DFT code, r²SCAN single point with Bader charges (24 atoms, 288 k-points, spin-polarised): 69 s on 16 vCPUs (AMD EPYC)."]}}